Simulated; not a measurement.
{"formula": "Sr3ScCrO6", "space_group": "R-3c", "property": "vacancy", "of": {"defect": "Sc vacancy", "charge": 0}, "method": {"name": "r²SCAN+U (U = 1 eV on Cr) supercell, relaxed in a fixed cell", "program": "dft", "known_error": ""}, "notes": ["It is in an antiferromagnetic supercell of 88 atoms that repeats every 10.9 Å.", "In the compound the chemical potential of Sc is at most its element's, and wherever it is lower, the vacancy costs less by as much.", "Only the neutral defect was calculated, though in a crystal with a gap a charged one may cost less.", "The remaining notes are on the crystal's structure and ground state.", "In our tests on oxides, the gap in r²SCAN with a U missed measured ones by 0.5 eV on average, and was about as often too wide as too narrow.", "r²SCAN+U can choose the wrong magnetic order, or give one to a crystal that really has none."], "caution": "Some of these results are doubtful; see the notes after them.", "structure": {"cell": {"a": 9.696, "c": 10.926}, "sites": [["Sr", "18e", 0.3659, 0, 0.25], ["Sc", "6a", 0, 0, 0.25], ["Cr", "6b", 0, 0, 0], ["O", "36f", 0.0194, 0.1698, 0.3846]], "relaxed_in": "r²SCAN+U (U = 1 eV on Cr)", "starting_structure": "a calculated one from the Materials Cloud three-dimensional crystals database, as copied in the data set Massive Atomic Diversity"}, "values": {"formation_energy_with_its_atom_put_in_its_element_eV": 9.25, "element_as": "hcp Sc (space group P6_3/mmc, ferromagnetic in r²SCAN, unlike the real metal; the moments lower that metal by about 40 meV per Sc atom)", "change_of_net_moment_muB": 1.0}, "ground_state": {"method": "r²SCAN+U", "program": "dft", "energy_above_hull_meV_per_atom": 0, "magnetic_order": "antiferromagnetic"}, "notes_on_the_results": {"notes": ["Those differ slightly, which adds to the error of any difference between the runs, and can by itself fail a check.", "Relaxing moves the nearest atoms: 6 O by 0.19 Å outwards on average.", "The crystal's gap in r²SCAN+U is 3.31 eV, and the vacancy leaves 2.0 empty states in it, about 0.6 eV above the valence band, and 3.0 empty states in it, about 1.4 eV above the valence band, and 3.0 empty states in it, about 2.8 eV above the valence band (from 2.6 to 3.0 eV in this cell). Its filled levels lie up to about 0.1 eV above the valence band.", "If Sc's charge in the crystal is +3, as was assumed, its vacancy leaves three holes. A U can hold them on single atoms, so relaxations were started with them on chosen atoms, and with none chosen. In the lowest, they go mainly to 2 Cr at 2.7 Å from the empty site. The moment within those atoms' spheres is 0.9 to 1.6 μB, against 2.4 in the crystal. Of the four starts, one ended in that state. The start on 2 Cr at 2.7 Å and 1 Cr at 5.7 Å ended with them partly on 2 Cr at 2.7 Å, 0.08 eV higher. The start on 3 Cr at 5.7 Å didn't finish, and might be lower. The start with none chosen ended with them partly on 2 Cr at 2.7 Å, 0.15 eV higher. No start put a lone hole on a single anion. Other placements may be lower.", "A learned potential (PET-OMat) gave DFT its first guess, and found no other low minimum by pushing the atoms around this vacancy. Three further starting structures for DFT had a new bond between two of the vacancy's anions, or one anion moved into the empty site. Those gave no clearly lower form. Also relaxed: the same site from a starting structure with bonded anions, 2.53 eV higher (its largest move is O's 0.94 Å and its shortest new contact is O–O at 1.50 Å)."]}, "run_times": {"this_property": ["The learned potential PET-OMat, relaxations of a supercell with a vacancy (87 atoms, 1 defect position): 51 s on 16 vCPUs (AMD EPYC).", "r²SCAN+U relaxation in a fixed cell, 12 runs (4 k-points, spin-polarised): from 43 s (88 atoms, 5 steps) to 6.2 min (87 atoms, 20 steps) on 16 vCPUs (AMD EPYC), summing to 35 min.", "r²SCAN+U single point (22 atoms, 16 k-points, spin-polarised): 13 s on 4 vCPUs (AMD EPYC).", "r²SCAN+U single point, 2 runs (spin-polarised): 11 s (22 atoms, 108 k-points) and 3.3 min (87 atoms, 3×3×3 k-mesh) on 16 vCPUs (AMD EPYC).", "r²SCAN+U relaxation in a fixed cell, with its SCF unconverged (87 atoms, 4 k-points, spin-polarised): 6.6 min on 16 vCPUs (AMD EPYC).", "r²SCAN+U relaxation in a fixed cell (87 atoms, 4 k-points, spin-polarised, 7 steps): 8.5 min on 16 vCPUs (AMD EPYC).", "Together these used 15 vCPU-hours.", "Its runs, timed or not, include those on the perfect crystal, but not any shared ones behind its element's energy."]}}